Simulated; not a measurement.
{"formula": "K2WCl6", "space_group": "C2/m", "property": "magnetic ordering temperature, exchange couplings and magnons", "method": {"name": "r²SCAN+U+rVV10 (U = 3 eV on W) fit to collinear orders' energies, with a classical Monte Carlo", "program": "The DFT code and UppASD 6.0.2", "known_error": "On oxides and fluorides with a U it was mostly too low, and came within a quarter of the measured ordering temperature for 7 of 9 in our first test but only 1 of 11 in a second, where it gave 0.1 to 2 times the measured one, and it was far too high for a ferromagnetic iodide."}, "notes": ["These values belong to the calculated collinear order, which may well not be the real one, and another order would have others.", "The couplings are from the energies of collinear orders, with the relaxed crystal held. 15 runs were made, in cells of up to 36 atoms. The k-meshes have 12 to 24 points.", "The model leaves out anisotropy, which can hold a collinear order against a small gain.", "The Curie–Weiss temperature is much rougher than an ordering temperature, and can have the wrong sign where couplings compete.", "A coupling's neighbours are the number of such pairs that an atom of its first site has, on average.", "With the same couplings, quantum spins S would have mean-field and Curie–Weiss temperatures (S + 1)/S times as large as these classical ones.", "With a U the couplings and magnons may still be too strong. Classical spins order too low, which can hide that in the temperature.", "The values leave out spin–orbit coupling.", "The remaining notes are on the crystal's structure and ground state.", "The magnetic orders were compared without spin–orbit coupling, which is strong on W, and can change which is lowest.", "r²SCAN+U+rVV10 can choose the wrong magnetic order, or give one to a crystal that really has none.", "With a U, an order of the d orbitals can distort a crystal far more than it really does."], "caution": "Some of these results are doubtful; see the notes after them.", "values": {"neel_temperature_K": null, "mean_field_temperature_K": null, "curie_weiss_temperature_K": -12, "model_keeps_the_order": false, "magnon_bandwidth_meV": null, "mean_spins_with_what_they_induce_μB": {"W": 2.0}, "chief_couplings": [{"pair": "W–W", "distance_Å": 6.84, "neighbours": 4, "spins": "half opposed", "J_meV": 0.18}, {"pair": "W–W", "distance_Å": 6.89, "neighbours": 4, "spins": "half opposed", "J_meV": -0.2}, {"pair": "W–W", "distance_Å": 6.93, "neighbours": 2, "spins": "opposed", "J_meV": -0.98}, {"pair": "W–W", "distance_Å": 7.18, "neighbours": 2, "spins": "opposed", "J_meV": -0.46}]}, "measured": ["Measured on K2WCl6 (Fm-3m): Curie-Weiss temperature -180 K."], "structure": {"cell": {"a": 11.805, "b": 6.932, "c": 7.177, "beta": 126.92}, "sites": [["K", "4i", 0.2476, 0, 0.7411], ["W", "2a", 0, 0, 0], ["Cl", "4i", 0.2487, 0, 0.299], ["Cl", "8j", 0.029, 0.2426, 0.7924]], "relaxed_in": "r²SCAN+U+rVV10 (U = 3 eV on W)", "starting_structure": "a calculated one from the Materials Project"}, "ground_state": {"method": "r²SCAN+U+rVV10", "program": "dft", "energy_above_hull_meV_per_atom": 0, "magnetic_order": "antiferromagnetic"}, "notes_on_the_results": {"notes": ["They are fitted to E = −Σ J e·e over pairs of unit vectors, so a positive J favours parallel spins. There are 6 couplings, out to 7.2 Å, which take in those of longer bonds. The fit misses the energies by 0.01 meV per spin, where those energies span 2.9 meV per spin.", "All of one atom's couplings add up to: W +2.87 meV. In such a sum each counts as positive where it favours this order. In the model, parallel spins lie 2.9 meV per spin above this order, with the structure held.", "Cooled in UppASD, the model ends in a spiral or canted state, 0.07 meV per spin below this order. That gain is 5.0% of the cooled state's energy. In that state the W–W pairs at 6.84 Å that are opposed in this order have a mean cosine of +0.20, and the W–W pairs at 6.89 Å that are parallel in this order have a mean cosine of −0.22.", "In a classical Monte Carlo (UppASD) the cooled state orders at 6.2 K, against 11 K in mean field. Since that state isn't the collinear order that was calculated, neither of its temperatures is given as a value.", "The remaining notes are on the crystal's structure and ground state.", "The crystal's relaxation began in space group Fm-3m with 9 atoms in the primitive cell, and didn't keep that symmetry.", "The gap in r²SCAN+U+rVV10 may be too narrow, but a U on Mo or W can also open a gap in a crystal that is really a metal."]}, "run_times": {"this_property": ["r²SCAN+U+rVV10 single point, 15 runs (spin-polarised): from 8 s (18 atoms, 24 k-points) to 32 s (36 atoms, 12 k-points) on 16 vCPUs (AMD EPYC), summing to 5.4 min.", "UppASD, classical Heisenberg Monte Carlo temperature scan with the model's ground state (2 spins and 12 couplings per cell, supercells of some thousands of spins): 29 s on 16 vCPUs (AMD EPYC).", "Together these used 94 vCPU-minutes."]}}